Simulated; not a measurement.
{"formula": "CaAlNbO5", "space_group": "C2/c", "property": "spin–orbit splittings at the band edges", "method": {"name": "r²SCAN with spin–orbit coupling", "program": "dft", "known_error": "In our tests on 11 semiconductors with no atom heavier than tellurium, r²SCAN's split-off energies were typically 5% under the measured ones (in Carrier and Wei, arXiv:cond-mat/0403409), while its gaps are usually too narrow, and its spin splittings have had only one test against measurement (Sakano et al., arXiv:1205.3005)."}, "notes": ["The bands, and so the gap, were made self-consistent with spin–orbit coupling, with no atom moved.", "The crystal has an inversion, which with time reversal keeps every level twofold, so no band's spins are split.", "Coordinates of k are in the reciprocal axes of the conventional cell.", "The remaining notes are on the crystal's structure and ground state.", "In a wide-gap oxide of Ti, V, Nb, Ta, Mo or W, the gap in r²SCAN is typically 0 to 15% below the measured edge of absorption, by our tests."], "structure": {"cell": {"a": 6.711, "b": 8.946, "c": 7.366, "beta": 114.4}, "sites": [["Ca", "4e", 0, 0.3324, 0.25], ["Al", "4e", 0, 0.6838, 0.25], ["Nb", "4a", 0, 0, 0], ["O", "4e", 0, 0.0742, 0.25], ["O", "8f", 0.1047, 0.2041, 0.6131], ["O", "8f", 0.1912, 0.4417, 0.9133]], "relaxed_in": "r²SCAN", "starting_structure": "a calculated one from the Alexandria database"}, "values": {"r²SCAN_gap_without_the_coupling_eV": 3.75, "r²SCAN_gap_with_the_coupling_eV": 3.74, "valence_top_at": "near k = (0.33, 0, −0.17)", "conduction_bottom_at": "Γ", "valence_spin_splitting_meV": 0, "valence_spin_splitting_coefficient_α_eV_Å": 0, "conduction_spin_splitting_meV": 0, "conduction_spin_splitting_coefficient_α_eV_Å": 0}, "ground_state": {"method": "r²SCAN", "program": "dft", "energy_above_hull_meV_per_atom": 23, "magnetic_order": "none"}, "notes_on_the_results": {"notes": ["Without the coupling, neither edge is a threefold level that lies clear of the other bands, so no split-off energy is given."]}, "run_times": {"this_property": ["r²SCAN+SOC single point with band energies (16 atoms, 48 k-points, with a search for the band edges over many further k-points): 13 s on 16 vCPUs (AMD EPYC)."]}}